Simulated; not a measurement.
{"formula": "Sn0.619Ti0.381O2", "space_group": "P4_2/mnm", "property": "random alloy", "of": {"alloy": "Sn1-xTixO2", "x": 0.381}, "method": {"name": "r²SCAN on a special quasirandom cell of 126 atoms, at 0 K and without the entropy of mixing; the gap is HSE06's without spin–orbit coupling, self-consistent on one k-point, plus what a dense mesh adds in the end members, and with degenerate band edges averaged", "program": "The DFT code, and icet 4.0 for the arrangement", "known_error": "In our tests on seven alloys with a gap and no moments, whose interaction parameters were between 0 and 0.25 eV, those lay 0.03 eV from measured or fitted values on average, usually above."}, "notes": ["The distances are means over each shared site's 6 nearest atoms.", "The TiO₂ on the hull lies 14 meV per atom below its usual form, which is in space group P4_2/mnm (COD 9001681).", "Our list of phases has no other structure of this formula, so none was compared."], "caution": "Some of these results are doubtful; see the notes after them.", "structure": {"cell": {"a": 4.703, "c": 3.113}, "sites": [[{"Sn": 0.619, "Ti": 0.381}, "2a", 0, 0, 0], ["O", "4f", 0.3053, 0.3053, 0]], "relaxed_in": "r²SCAN", "starting_structure": "one between the relaxed SnO2 and TiO2, both begun in the structure of SnO2, which is a measured one from the Crystallography Open Database"}, "values": {"band_gap_eV": null, "end_members_gaps_in_this_structure_eV": {"SnO2": 2.84, "TiO2": 3.38}, "mixing_energy_meV_per_atom": 24.5, "interaction_parameter_eV_per_shared_site": 0.311, "formation_energy_eV_per_atom": -2.394, "density_g_per_cm3": 5.97, "volume_Å3_per_atom": 11.47, "volume_above_vegards_law_percent": 0.4, "mean_nearest_neighbour_distances_Å": {"Sn–O": 2.06, "Ti–O": 1.98}}, "ground_state": {"method": "r²SCAN", "program": "dft", "energy_above_hull_meV_per_atom": 30}, "notes_on_the_results": {"notes": ["Its gap in HSE06 has no value. Taken as they stand, this cell's levels give 3.81 eV, but that is 0.8 eV above the line between the end members' gaps, and so small a cell probably lacks the clusters that would narrow it.", "By a learned potential, TiO2 would distort in this structure and gain 1 meV per atom. Its energy and volume leave that out, while the alloy's cell was free to distort, so the mixing energy may be too low, and the departure from Vegard's law may be the distortion's.", "Among measured and predicted phases the hull is of SnO2 (P4_2/mnm) and TiO2 (I4_1/amd), and lies 6 meV per atom below the end members in this structure, from which the mixing energy is taken.", "The structure is the supercell's average, in SnO2's symmetry, and the atoms lie up to 0.17 Å from its sites. A learned potential took the relaxation's first steps, and DFT finished it.", "The formation energy is relative to grey Sn, ω-Ti (lower in r²SCAN than its usual form) and O₂ molecules."]}, "run_times": {"this_property": ["r²SCAN single point, 8 runs (6 atoms): from 2 s (72 k-points) to 9 s (576 k-points) on 4 vCPUs, summing to 50 s.", "r²SCAN relaxation, 4 runs (6 atoms): from 2 s (90 k-points, 2 steps) to 19 s (72 k-points, 8 steps) on 4 vCPUs, summing to 31 s.", "r²SCAN relaxation (126 atoms, 2×2×2 k-mesh, 8 steps): 17 min on 16 vCPUs (AMD EPYC).", "r²SCAN single point with band energies, 6 runs (6 atoms): from 2 s (144 k-points, bands at 13 k-points) to 5 s (21 k-points, bands at 4 k-points) on 4 vCPUs, summing to 20 s.", "r²SCAN single point with band energies (126 atoms, 1 k-point, bands at 1 k-point): 72 s on 16 vCPUs (Intel Xeon).", "r²SCAN+SOC single point with band energies, 3 runs (6 atoms): from 8 s to 18 s (both of those: 21 k-points, bands at 4 k-points) on 4 vCPUs, summing to 36 s.", "The learned potential PET-MAD, relaxations of the shaken end members, with the choice of their supercell (126 atoms): 76 s on 4 vCPUs (Intel Xeon).", "HSE06 single point with band energies, 4 runs (6 atoms, bands at 4 k-points): from 22 s (175 k-points) to 27 s (21 k-points) on 16 vCPUs, summing to 1.7 min.", "icet and the learned potential PET-MAD, search for a special quasirandom structure, and its relaxation to start DFT from (126 atoms): 73 s on 4 vCPUs (Intel Xeon).", "HSE06 single point with unfolded bands (126 atoms, 1 k-point, bands at 1 k-point): 17 min on 16 vCPUs (AMD EPYC).", "Together these used 10 vCPU-hours.", "Of these, the runs added for a random alloy's supercell used 10 vCPU-hours.", "Its runs, timed or not, include those on its pure end members."]}}